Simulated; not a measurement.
{"series": "Capture at the levels of Mg_Zn–v_O in wurtzite ZnO", "what_changes": "the charge", "about": "These values are gathered from the members' own records, and the series may have further members that aren't given here. A pair of members is compared in the methods that have both. The methods disagree on it if two put it in opposite orders, each by more than any stated margin, and it's otherwise too close to tell if one is within that margin. Signs are counted likewise. A percentage is null where the mean size is within the margin. Agreement between methods doesn't show that they're right.", "quantities": [{"quantity": "the level above the valence band, in eV", "methods_and_checks": ["DFT, in supercells of 120 to 224 sites, with the screened hybrid HSE06, r²SCAN with 1/ε∞ of exact exchange (DD-r²SCAN), the middle-range hybrid HISS and plain r²SCAN. Each has its own band edges and its own curves, along the line between the two charges' minima. A small v is a vacancy. HSE06's levels passed their lab check, missing 55 measured ones, mostly in Si, Ge and GaN, by 0.13 eV on average (10% of the gap), while HISS's and r²SCAN's failed it. HSE06's differences within a host missed by 0.14 eV, nearly their own mean size, its only three in oxides were about 0.4 eV too shallow, and no gate oxide or silicon nitride was checked."], "members": [{"member": "(+2/+1)", "note": "+1 is never the stable charge. Its own record has further notes.", "HSE06": 2.05, "HISS": 2.69, "r²SCAN": 1.11}, {"member": "(+1/0)", "note": "+1 is never the stable charge. Its own record has further notes.", "HSE06": 1.49, "HISS": 2.16, "r²SCAN": 0.54}], "agreement": {"margin": 0.03, "all methods": {"on_each_member's_sign": {"disagree": 0}, "on_each_pair's_order": {"disagree": 0}}, "HISS against HSE06": {"on_each_member's_sign": {"disagree": 0}, "on_each_pair's_order": {"disagree": 0}, "mean_difference": 0.655, "mean_absolute_difference_as_percent_of_the_mean_size": 37.0, "mean_absolute_difference_in_changes_between_members_as_percent_of_their_mean_size": 5.4}, "r²SCAN against HSE06": {"on_each_member's_sign": {"disagree": 0}, "on_each_pair's_order": {"disagree": 0}, "mean_difference": -0.945, "mean_absolute_difference_as_percent_of_the_mean_size": 53.4, "mean_absolute_difference_in_changes_between_members_as_percent_of_their_mean_size": 1.8}}}, {"quantity": "the mean of the two charges' relaxation energies, in eV", "methods_and_checks": ["DFT, in supercells of 120 to 224 sites, with the screened hybrid HSE06, r²SCAN with 1/ε∞ of exact exchange (DD-r²SCAN), the middle-range hybrid HISS and plain r²SCAN. Each has its own band edges and its own curves, along the line between the two charges' minima. A small v is a vacancy. These missed their lab check: 20 in HSE06, mostly in GaN, were too large by 0.17 eV on average (53% of their mean), as an offset and not a factor, though changes within a host were good to 28%."], "members": [{"member": "(+2/+1)", "note": "+1 is never the stable charge. Its own record has further notes. HSE06's, HISS's and r²SCAN's rest on an extended curve.", "HSE06": 1.19, "HISS": 1.31}, {"member": "(+1/0)", "note": "+1 is never the stable charge. Its own record has further notes. r²SCAN's rests on an extended curve.", "HSE06": 1.08, "HISS": 1.25, "r²SCAN": 0.91}]}, {"quantity": "the classical barrier to capturing an electron, in eV, where the level is in the gap and the curves give one under 2.5", "methods_and_checks": ["DFT, in supercells of 120 to 224 sites, with the screened hybrid HSE06, r²SCAN with 1/ε∞ of exact exchange (DD-r²SCAN), the middle-range hybrid HISS and plain r²SCAN. Each has its own band edges and its own curves, along the line between the two charges' minima. A small v is a vacancy. These missed their lab check: half of 16 in HSE06 were 0.12 to 2.3 eV where the measured activation energy is under 0.09, so a high one doesn't show that the real capture is slow."], "members": [{"member": "(+2/+1)", "note": "+1 is never the stable charge. Its own record has further notes. HSE06's, HISS's and r²SCAN's rest on an extended curve.", "HSE06": 0.08, "HISS": 0.04}, {"member": "(+1/0)", "note": "+1 is never the stable charge. Its own record has further notes. HISS's rests on an extended curve.", "HSE06": 0.0, "HISS": 0.0, "r²SCAN": 0.02}]}, {"quantity": "the classical barrier to capturing a hole, in eV, where the level is in the gap and the curves give one under 2.5", "methods_and_checks": ["DFT, in supercells of 120 to 224 sites, with the screened hybrid HSE06, r²SCAN with 1/ε∞ of exact exchange (DD-r²SCAN), the middle-range hybrid HISS and plain r²SCAN. Each has its own band edges and its own curves, along the line between the two charges' minima. A small v is a vacancy. These missed their lab check: half of 16 in HSE06 were 0.12 to 2.3 eV where the measured activation energy is under 0.09, so a high one doesn't show that the real capture is slow."], "members": [{"member": "(+2/+1)", "note": "+1 is never the stable charge. Its own record has further notes.", "r²SCAN": 0.0}, {"member": "(+1/0)", "note": "+1 is never the stable charge. Its own record has further notes. HSE06's and r²SCAN's rest on an extended curve.", "HSE06": 0.05, "r²SCAN": 0.04}]}]}